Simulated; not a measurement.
{"formula": "NbRhSn", "space_group": "F-43m", "property": "Mössbauer parameters", "of": {"nucleus": "119Sn"}, "method": {"name": "r²SCAN", "program": "dft", "known_error": "In our tests its isomer shifts missed 27 measured ones by 0.12 mm/s on average, and its splittings were typically a quarter off, and too large for tin(II)."}, "notes": ["The parameters are for atoms at rest. Velocities are for the γ ray of 23.87 keV.", "The isomer shift is against CaSnO₃ or SnO₂, from the density at the nucleus by a straight line that is fitted to the measured shifts of 27 sites. How well it ranks similar crystals hasn't been tested.", "The values leave out spin–orbit coupling.", "The remaining notes are on the crystal's structure and ground state.", "In an intermetallic compound, boride, carbide or silicide of a transition metal, the gap in r²SCAN can be too wide as well as too narrow."], "caution": "The crystal's structure or ground state is in some doubt; see the notes after the results.", "values": {"sites": {"Sn": {"isomer_shift_mm_per_s": 1.47, "quadrupole_splitting_mm_per_s": 0}}}, "structure": {"cell": {"a": 6.165}, "sites": [["Nb", "4a", 0, 0, 0], ["Rh", "4c", 0.25, 0.25, 0.25], ["Sn", "4b", 0.5, 0.5, 0.5]], "relaxed_in": "r²SCAN", "starting_structure": "a calculated one from the Open Quantum Materials Database"}, "ground_state": {"method": "r²SCAN", "program": "dft", "energy_above_hull_meV_per_atom": 0, "magnetic_order": "none"}, "notes_on_the_results": {"notes": ["By Löwdin's projections, Sn's valence shell holds 1.31 s and 2.99 p electrons. These counts move charge from anions to cations, so they compare only between sites with like neighbours, and to about 0.03 electron. In a few test crystals an s electron was worth about +3.6 mm/s of shift, and a p electron −0.4.", "The remaining notes are on the crystal's structure and ground state.", "Learned potentials relaxed some other structures of this formula and put them higher, and DFT didn't calculate them, so one may still be lower."]}, "run_times": {"this_property": ["r²SCAN single point with electric field gradients (3 atoms, 9×9×9 k-mesh): 4 s on 4 vCPUs (AMD EPYC).", "r²SCAN single point (3 atoms, 9×9×9 k-mesh): 4 s on 4 vCPUs (AMD EPYC).", "Together these used 32 vCPU-seconds."]}}